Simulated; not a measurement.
{"formula": "Mg3ZnTe4", "space_group": "P-43m", "property": "point defect", "of": {"defect": "Al on Mg's site"}, "method": {"name": "r²SCAN+rVV10 supercell at one k-point, searched from several starting structures in PBEsol, corrected for its size, and set against HSE06's band edges", "program": "VASP 6.6.1, with our DFT code for the band edges and the permittivity, and pydefect 0.10.1 for the correction", "known_error": "Twenty donors' levels were 0.15 eV from measured ones on average, but the seven deeper than 0.1 eV were 0.4 off and the worst 1.4; formation energies were 0.5 eV off for Schottky and Frenkel pairs, nearly all in halides, and a like calculation of neutral oxygen vacancies was 0.8 eV off."}, "notes": ["The remaining notes are on the crystal's structure and ground state.", "The gap in r²SCAN+rVV10 is typically 20 to 30% too narrow, by our tests.", "With spin–orbit coupling a gap in r²SCAN+rVV10 is usually too narrow, so it needn't be nearer the real one than the gap without."], "caution": "Some of these results are doubtful; see the notes after them.", "structure": {"cell": {"a": 6.351}, "sites": [["Mg", "3c", 0, 0.5, 0.5], ["Zn", "1a", 0, 0, 0], ["Te", "4e", 0.242, 0.242, 0.242]], "relaxed_in": "r²SCAN+rVV10", "starting_structure": "a calculated one from the Alexandria database"}, "values": {"host_band_gap_eV": 2.82, "stable_charges": [1, -1], "further_charges_may_be_stable": true, "transition_levels": [{"charges": "+1/-1", "above_valence_band_eV": 2.6, "below_conduction_band_eV": 0.23}], "formation_energy_with_fermi_level_at_valence_band_top_eV": {"+1": -1.36, "-1": 3.83}, "formation_energy_with_fermi_level_in_mid_gap_eV": 0.05, "growth_for_these_energies": {"favours_the_defect": "most", "chemical_potentials_from_elements_at_0_K_eV": {"Al": 0.0, "Mg": -1.13}, "in_equilibrium_with": ["the phases into which the crystal would decompose, in its place", "elemental Al", "solid ZnAl₂Te₄ from the Materials Project"]}}, "ground_state": {"method": "r²SCAN+rVV10", "program": "our DFT code", "energy_above_hull_meV_per_atom": 15, "magnetic_order": "none"}, "notes_on_the_results": {"notes": ["Charges from +1 to −1 were calculated, in a supercell of 48 atoms whose images lie 11.0 Å apart. There, at one k-point, VASP relaxed nine defect structures with PBEsol, and then, with r²SCAN+rVV10, the best at each charge that the defect held. A relaxation stops, often at its first step in the second functional, once it is predicted to gain under 4 meV more in the first or 8 meV in the second, and that gain is counted. One that runs out of steps may have up to 50 meV left. The size correction (after Kumagai and Oba) uses a static permittivity of 8.0.", "Aligned by the mean electrostatic potential, HSE06's valence-band top lies 0.27 eV below r²SCAN+rVV10's, and its conduction-band bottom 0.15 eV above r²SCAN+rVV10's, whose gap is 2.40 eV with the supercell's settings. These values leave out spin–orbit coupling, which narrows the ground state's gap by 0.26 eV. Unless it is said below, a deep level stays put while those edges move, so its depth changes by that edge's shift.", "The level (+1/−1) takes more than one electron at once, but there the charge 0 lies 0.08 eV higher, so near that a negative U isn't shown.", "At a charge of +1, it has 4 Te at 2.65 Å, where Mg had 4 Te at 2.78 Å. At a charge of −1, it has 3 Te at 2.75 to 2.81 Å and 2 Mg at 2.98 Å, where Mg had 4 Te at 2.78 Å, and lies 1.8 Å off the site.", "These energies put the crystal 15 meV per atom above its competing phases, which is within the functional's error, so the chemical potentials are those at which those phases coexist.", "These further numbers aren't settled. The distortion that traps the electron costs 0.49 eV, so that its light would peak at 2.19 eV.", "With the Fermi level at the valence-band top, the formation energy is 1.31 eV at a charge of 0. By these runs that charge is never stable.", "With the Fermi level less than 1.36 eV above the valence-band top its energy is below zero, so it would form until it had pushed the Fermi level back.", "Only the nearest neighbours are listed, so longer bonds may be left out. HSE06 often makes so wide a gap too narrow, by a few tenths of an eV or, in the widest, by over 2 eV, so levels may lie further from one edge or both than is given, and one just inside the true gap may be missed. The edges' error also passes into the formation energies of charged states, and of those with a shallow or localised carrier."]}, "run_times": {"this_property": ["Our DFT code, r²SCAN single point, 2 runs (8 atoms): 4 s (32 k-points) and 30 s (256 k-points) on 4 vCPUs (Intel Xeon).", "Our DFT code, r²SCAN single point with band energies, 3 runs (8 atoms): from 7 s (32 k-points, bands at 4 k-points) to 11 s (32 k-points, bands at 19 k-points) on 4 vCPUs (Intel Xeon), summing to 25 s.", "Our DFT code, HSE06 single point (8 atoms, 32 k-points): 23 s on 16 vCPUs (Intel Xeon).", "Our DFT code, r²SCAN DFPT Γ-point phonons, permittivity and Born charges with their ground state (8 atoms, 54 k-points, 96-point k-mesh for the field's response in a reduced basis): 14 min on 4 vCPUs (Intel Xeon).", "pydefect, finite-size charge corrections, 11 runs: 2 to 3 s each on 4 vCPUs, summing to 23 s.", "Its runs, timed or not, include those on the perfect crystal, and any on an element, but not those behind its hull of competing phases."]}}